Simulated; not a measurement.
{"formula": "HfRhIrPt", "space_group": "Pmmm", "property": "relaxed structure and formation energy", "method": {"name": "r²SCAN", "program": "dft", "known_error": "On alloys and other crystals with few anions or none in our tests, it missed measured formation enthalpies by 0.05 eV per atom and volumes by 1.5% on average. Its competing phases and elements may have used any of our builds. Put on one zero, their energies agreed within 0.13 meV per atom in nine of ten, but about one magnetic run in fifty ended in another state."}, "notes": ["A learned potential took the relaxation's first steps, and DFT finished it. No distortion of lower symmetry was looked for, except any that an order of spins or orbitals brings, so the crystal may be unstable against one.", "The values with spin–orbit coupling rest on a further run, with no atom moved. All the others leave it out.", "The hull is built from a list of measured and predicted phases of these elements, in the same method. Most of those were relaxed by a learned potential and then loosely by DFT, which in a few left the potential's cell as it was.", "In our tests the cohesive energies of 22 transition metals missed by 0.4 eV per atom on average, and a compound carries its elements' errors in proportion.", "The states at the Fermi level are averaged over about 0.1 eV.", "The formation energy is relative to hcp Hf, fcc Rh, fcc Ir and fcc Pt.", "Our list of phases has no other structure of this formula, so none was compared."], "values": {"formation_energy_eV_per_atom": -0.951, "energy_above_hull_meV_per_atom": 10, "cohesive_energy_eV_per_atom": 7.1, "band_gap_eV": 0.0, "states_at_fermi_level_per_eV_per_atom": 0.47, "unenhanced_sommerfeld_coefficient_mJ_per_K2_per_mol_of_atoms": 1.11, "density_g_per_cm3": 18.02, "volume_Å3_per_atom": 15.4, "magnetic_order": "none", "formation_energy_with_spin_orbit_eV_per_atom": -0.946, "band_gap_with_spin_orbit_eV": 0.0, "states_at_fermi_level_with_spin_orbit_per_eV_per_atom": 0.46, "dimensions_of_bonding": 3, "is_polar": false, "nearest_neighbours_Å": {"Hf–Ir": 2.78, "Rh–Pt": 2.78}, "neighbours": {"Hf": "4 Ir at 2.78 Å, 4 Rh at 2.79 Å and 4 Pt at 2.81 Å [cuboctahedron]", "Rh": "4 Pt at 2.78 Å, 4 Hf at 2.79 Å and 4 Ir at 2.81 Å [cuboctahedron]", "Ir": "4 Hf at 2.78 Å, 4 Pt at 2.79 Å and 4 Rh at 2.81 Å [cuboctahedron]", "Pt": "4 Rh at 2.78 Å, 4 Ir at 2.79 Å and 4 Hf at 2.81 Å [cuboctahedron]"}, "shortest_distances_of_other_pairs_Å": {"Hf–Hf": 3.89, "Rh–Rh": 3.89, "Ir–Ir": 3.89, "Pt–Pt": 3.89}, "lowest_mixture_of_other_formulas": [{"formula": "Hf2Rh3Pt3", "space_group": "Pmmm", "share_of_atoms": 0.667, "formation_energy_eV_per_atom": -1.017, "structure_is_from": "Alexandria"}, {"formula": "HfIr3", "space_group": "Pm-3m", "share_of_atoms": 0.333, "formation_energy_eV_per_atom": -0.848, "structure_is_from": "the Materials Project"}], "energy_above_that_mixture_meV_per_atom": 10}, "structure": {"cell": {"a": 3.892, "b": 3.97, "c": 3.987}, "sites": [["Hf", "1a", 0, 0, 0], ["Rh", "1d", 0.5, 0, 0.5], ["Ir", "1f", 0.5, 0.5, 0], ["Pt", "1g", 0, 0.5, 0.5]], "relaxed_in": "r²SCAN", "before_relaxation": {"source": "a calculated one from the Alexandria database", "space_group": "Pmmm", "cell": {"a": 3.923, "b": 3.992, "c": 4.012}, "sites": [["Hf", "1a", 0, 0, 0], ["Rh", "1d", 0.5, 0, 0.5], ["Ir", "1f", 0.5, 0.5, 0], ["Pt", "1g", 0, 0.5, 0.5]]}}, "notes_on_the_results": {"notes": ["No lower state came from starting with parallel or opposed spins."]}, "run_times": {"relaxation_and_ground_state": ["The learned potential PET-MAD, first guess at the structure, which DFT may not use (4 atoms): 16 s on 4 vCPUs (AMD EPYC).", "r²SCAN single point, 11 runs: from 6 s (4 atoms, 500 k-points, light settings) to 21 s (8 atoms, 250 k-points, spin-polarised, light settings) on 4 vCPUs (AMD EPYC), summing to 2.4 min.", "r²SCAN relaxation (4 atoms, 588 k-points, 4 steps): 17 s on 4 vCPUs (AMD EPYC).", "r²SCAN relaxation (4 atoms, 3,456 k-points, 5 steps): 20 s on 16 vCPUs (AMD EPYC).", "r²SCAN single point with band energies (4 atoms, 686 k-points, bands at 530 k-points): 28 s on 4 vCPUs (AMD EPYC).", "r²SCAN single point with density of states (4 atoms, 2,304 k-points): 26 s on 4 vCPUs (AMD EPYC).", "r²SCAN+SOC single point with density of states (4 atoms, 2,304 k-points): 27 s on 16 vCPUs (AMD EPYC).", "Together these used 28 vCPU-minutes."]}}